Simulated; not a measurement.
{"formula": "K3Na2InBr6", "space_group": "C2/m", "property": "effective masses", "method": {"name": "r²SCAN+rVV10 without spin–orbit coupling or phonons, as the bare bands' conductivity masses, averaged over each edge's carriers at 300 K", "program": "The DFT code and BoltzTraP2 26.3.1", "known_error": "We have no test on bands as narrow as its holes', whose masses depend strongly on the functional, and whose real carriers often hop as small polarons, while in our tests the electrons' masses of 12 semiconductors were 8% off HSE06's."}, "notes": ["A carrier's mass is the harmonic mean over directions.", "The distance to the next band is the least at one k-point, among the states within 0.1 eV of the edge.", "Spin–orbit coupling on its heavy atoms can change the masses markedly.", "Coordinates of k are in the reciprocal axes of the conventional cell.", "The remaining notes are on the crystal's structure and ground state.", "The gap of a halide in r²SCAN+rVV10 is typically 25 to 35% too narrow, by our tests."], "structure": {"cell": {"a": 19.425, "b": 4.475, "c": 9.029, "beta": 102.24}, "sites": [["K", "2a", 0, 0, 0], ["K", "4i", 0.3385, 0, 0.6634], ["Na", "4i", 0.3285, 0, 0.1573], ["In", "2c", 0, 0, 0.5], ["Br", "4i", 0.1702, 0, 0.6088], ["Br", "4i", 0.1716, 0, 0.0739], ["Br", "4i", 0.4881, 0, 0.2396]], "relaxed_in": "r²SCAN+rVV10", "starting_structure": "a calculated one from the Alexandria database"}, "values": {"electron_mass_mₑ": 0.9, "electron_masses_by_direction_mₑ": {"along b": 0.51, "at 26° from the normal to the ab plane": 1.0, "at 4° from [10−1]": 2.8}, "electron_density_of_states_mass_mₑ": 1.1, "effective_density_of_conduction_states_at_300_K_per_cm3": 2.7e+19, "conduction_bottom_at": "zone-boundary point k = (1, 0, −0.5)", "distance_to_the_next_conduction_band_eV": 0.56, "hole_mass_mₑ": 4.4, "hole_masses_by_direction_mₑ": {"at 2° from c": 2.1, "along b": 6.2, "at 2° from the normal to the bc plane": 29}, "hole_density_of_states_mass_mₑ": 6.8, "effective_density_of_valence_states_at_300_K_per_cm3": 4.5e+20, "valence_top_at": "zone-boundary point k = (0, 0, 0.5)", "distance_to_the_next_valence_band_eV": 1.5}, "ground_state": {"method": "r²SCAN+rVV10", "program": "dft", "energy_above_hull_meV_per_atom": 33, "magnetic_order": "none"}, "run_times": {"this_property": ["r²SCAN+rVV10 single point with band energies, 5 runs (12 atoms, 24 k-points): from 8 s (bands at 50 k-points) to 19 s (bands at 180 k-points) on 16 vCPUs (Intel Xeon), summing to 76 s.", "BoltzTraP2, band interpolation and Boltzmann transport (12 atoms, 2 bands, 455 irreducible k-points): 6 s on 4 vCPUs (AMD EPYC).", "Together these used 21 vCPU-minutes."]}}